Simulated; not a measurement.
{"formula": "Co3Ni4Ir", "space_group": "C2/m", "property": "band gap", "method": {"name": "HSE06, without phonons or spin–orbit coupling", "program": "dft", "known_error": "In our tests HSE06 closed several narrow gaps, of up to 0.3 eV, and an optical one of 0.75 eV. A zero can also be false where the real crystal has a lower symmetry."}, "notes": ["The remaining notes are on the crystal's structure and ground state.", "r²SCAN puts the magnetic metals Cr, Fe and Co too low in energy beside many of their compounds, so one that has been made can seem unstable, most of all where that element is among its competing phases.", "r²SCAN can give a metal moments that are too large, or that the real one lacks, and can choose the wrong order."], "values": {"band_gap_eV": 0.0}, "structure": {"cell": {"a": 16.95, "b": 2.531, "c": 4.319, "beta": 104.58}, "sites": [["Co", "2a", 0, 0, 0], ["Co", "4i", 0.25, 0, 0.249], ["Ni", "4i", 0.1283, 0, 0.4626], ["Ni", "4i", 0.3723, 0, 0.0317], ["Ir", "2d", 0, 0.5, 0.5]], "relaxed_in": "r²SCAN", "starting_structure": "a calculated one from the Alexandria database"}, "ground_state": {"method": "r²SCAN", "program": "dft", "energy_above_hull_meV_per_atom": 57, "band_gap_eV": 0.0, "band_gap_with_spin_orbit_eV": 0.0, "magnetic_order": "ferromagnetic"}, "notes_on_the_results": {"notes": ["Neither spin has a gap at the Fermi level in HSE06.", "HSE06's result is from a start with a U on the d or f orbitals (but none in the result), which ends 12 meV per atom below the usual start, with no atom moved."]}, "run_times": {"this_property": ["HSE06 single point with band energies (8 atoms, 225 k-points, bands at 13 k-points, spin-polarised): 40 min on 16 vCPUs (AMD EPYC).", "HSE06 single point (8 atoms, 225 k-points, spin-polarised): 71 s on 16 vCPUs (AMD EPYC).", "HSE06 single point with band energies (8 atoms, 225 k-points, bands at 13 k-points, spin-polarised): 87 s on 16 vCPUs (AMD EPYC).", "Together these used 11 vCPU-hours."]}}